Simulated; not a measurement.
{"formula": "LaScMgGe2", "space_group": "I-4m2", "property": "band gap", "method": {"name": "HSE06, without phonons or spin–orbit coupling", "program": "dft", "known_error": "In our tests HSE06 closed several narrow gaps, of up to 0.3 eV, and an optical one of 0.75 eV. A zero can also be false where the real crystal has a lower symmetry."}, "values": {"band_gap_eV": 0.0}, "structure": {"cell": {"a": 4.383, "c": 11.911}, "sites": [["La", "2a", 0, 0, 0], ["Sc", "2c", 0, 0.5, 0.25], ["Mg", "2d", 0, 0.5, 0.75], ["Ge", "4e", 0, 0, 0.3894]], "relaxed_in": "r²SCAN", "starting_structure": "a calculated one from the Alexandria database"}, "ground_state": {"method": "r²SCAN", "program": "dft", "energy_above_hull_meV_per_atom": 39, "band_gap_eV": 0.0, "magnetic_order": "none"}, "run_times": {"this_property": ["HSE06 single point with band energies (5 atoms, 147 k-points, bands at 7 k-points): 18 s on 16 vCPUs (AMD EPYC)."]}}